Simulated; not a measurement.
{"formula": "Ga2GeO5", "space_group": "Cmcm", "property": "point defect", "of": {"defect": "Ga vacancy"}, "method": {"name": "r²SCAN supercell at one k-point, searched from several starting structures in PBEsol, corrected for its size, and set against HSE06's band edges", "program": "VASP 6.6.1, with our DFT code for the band edges and the permittivity, and pydefect 0.10.1 for the correction", "known_error": "This sort of defect wasn't checked systematically, but donors' levels deeper than 0.1 eV were 0.4 eV from measured ones on average, and anion vacancies' 0.6 eV, and localised holes were up to 0.8 eV too deep; formation energies were 0.5 eV off for Schottky and Frenkel pairs, nearly all in halides, and a like calculation of neutral oxygen vacancies was 0.8 eV off."}, "notes": ["Charges from +3 to −3 were calculated, in a supercell of 80 atoms whose images lie 9.6 Å apart. There, at one mean-value k-point, away from Γ, VASP relaxed 63 defect structures with PBEsol, and then, with r²SCAN, the best at each charge that the defect held. A relaxation stops, often at its first step in the second functional, once it is predicted to gain under 4 meV more in the first or 8 meV in the second, and that gain is counted. One that runs out of steps may have up to 50 meV left. The size correction (after Kumagai and Oba) uses a static permittivity of 10 to 36 by axis.", "At a charge of −1 or above, the vacancy's holes can bond the anions around it in many ways. So further starting structures brought those anions together, or moved one towards the empty site. The most promising new structures, if any, were also relaxed in r²SCAN, and count where it finds them clearly lower. A still lower one isn't ruled out.", "The remaining notes are on the crystal's structure and ground state.", "The gap in r²SCAN is typically 20 to 30% too narrow, by our tests."], "caution": "Some of these results are doubtful; see the notes after them.", "values": {"host_band_gap_eV": 4.55, "stable_charges": null, "transition_levels": [{"charges": "+3/0", "above_valence_band_eV": 1.53, "below_conduction_band_eV": 3.02}, {"charges": "0/-1", "above_valence_band_eV": null, "below_conduction_band_eV": null}, {"charges": "-1/-2", "above_valence_band_eV": null, "below_conduction_band_eV": null}, {"charges": "-2/-3", "above_valence_band_eV": 2.77, "below_conduction_band_eV": 1.78, "kind": "hole localised at the defect"}], "formation_energy_with_fermi_level_at_valence_band_top_eV": {"+3": 0.51, "+2": 2.19, "+1": 3.58, "0": 5.1, "-1": null, "-2": 8.65, "-3": 11.41}, "formation_energy_with_fermi_level_in_mid_gap_eV": null, "growth_for_these_energies": {"favours_the_defect": "most", "chemical_potentials_from_elements_at_0_K_eV": {"Ga": -3.57}, "in_equilibrium_with": ["the phases into which the crystal would decompose, in its place", "O₂ gas at 1000 K and 1 bar", "solid Ga₂O₃ from the Materials Project"]}, "opposite_growth": {"chemical_potentials_from_elements_at_0_K_eV": {"Ga": -1.13}, "in_equilibrium_with": ["the phases into which the crystal would decompose, in its place", "elemental Ge", "solid Ga₂O₃ from the Materials Project", "solid GeO₂ from the Materials Project"], "adds_to_formation_energy_eV": 2.44}, "unpaired_electrons": {"+3": 0, "0": 1, "-1": 0, "-2": 1, "-3": 0}}, "structure": {"cell": {"a": 3.65, "b": 9.767, "c": 9.594}, "sites": [["Ga", "8f", 0, 0.133, 0.0678], ["Ge", "4c", 0, 0.8149, 0.25], ["O", "4c", 0, 0.2566, 0.25], ["O", "8f", 0, 0.0549, 0.6157], ["O", "8f", 0, 0.3112, 0.589]], "relaxed_in": "r²SCAN", "starting_structure": "a calculated one from the Alexandria database"}, "ground_state": {"method": "r²SCAN", "program": "our DFT code", "energy_above_hull_meV_per_atom": 56, "magnetic_order": "none"}, "notes_on_the_results": {"notes": ["Aligned by the mean electrostatic potential, HSE06's valence-band top lies 0.78 eV below r²SCAN's, and its conduction-band bottom 0.33 eV above r²SCAN's, whose gap is 3.44 eV with the supercell's settings. Unless it is said below, a deep level stays put while those edges move, so its depth changes by that edge's shift.", "The level (+3/0) takes more than one electron at once (negative U), and there the charge +2 lies 0.14 eV higher and +1 lies 0.00 eV higher. The charges' crossing (0/−3) lies 2.10 eV above the valence-band top. At the level (−2/−3) the hole is localised on a single O (one with 1 Ga and 1 Ge neighbours). Its energy is taken from the orbital that it empties, in the distorted cell with that orbital filled, since r²SCAN would spread it out, and moves with the valence-band top from r²SCAN to HSE06.", "At a charge of −3, its 6 nearest O (at first 1.89 to 2.30 Å away) move by up to 0.3 Å outwards. At a charge of 0, with one unpaired electron and 93% of the atoms' spin on two O, one O atom nearby moves 1.2 Å, and then has 1 O at 1.33 Å. At a charge of +3, one O atom nearby moves 1.9 Å, into the empty site, and then has 2 O at 1.40 to 1.48 Å, while one other O atom moves 1.4 Å, and 4 atoms have between them formed 3 O–O bonds of 1.40 to 1.48 Å. At a charge of −2 the defect has the localised hole. 77% of its orbital is on one O, with 10% on another O nearby. The first O's bond to Ge, of 1.74 Å, lengthens by 0.11 Å, and its bond to Ga, of 1.76 Å, lengthens by 0.13 Å. The angle between those two bonds opens from 160° to 171°.", "These energies put the crystal 56 meV per atom above its competing phases of other formulas, so it is taken as level with them, which narrows the chemical potentials' range or fixes them.", "The following capture's numbers are only for information, and aren't settled, since the energy of one of its two charges isn't. At a charge of 0 the defect can capture an electron from the conduction-band bottom, which frees 2.28 eV. The atoms then move, by 3.8 amu^½ Å in mass-weighted distance, and give 1.94 eV to phonons, so the emission peaks at 0.34 eV. Of that relaxation, 0.48 eV is the correction for the cell's size, mostly for the ions' polarisation beyond it. The motion and its forces are only those within the cell. By the forces that set off that motion, the phonons' mean energy is 84 meV, and so the Huang–Rhys factor is 23. That makes the band 0.95 eV wide at half its height in the cold, and 0.99 eV at 300 K. The two states' parabolas cross 0.01 eV up, which is the classical barrier to capture without light. Any error in HSE06's gap passes into these energies. This capture is at the level (0/−1), 2.26 eV above the valence-band top and 2.28 eV below the conduction-band bottom. That isn't among the levels above, since the state at a charge of −1 misses being stable by 0.49 eV where it comes nearest. In that state, its 6 nearest O (at first 1.89 to 2.30 Å away) move by up to 0.5 Å outwards and 0.3 Å inwards, and two O have formed a bond of 1.49 Å.", "The closed shell at a charge of −1 came out unstable beside a stable open one, from whose structure it wasn't started. So a lower form or spin of it may have been missed, and its energy and levels aren't settled. That charge may be the lowest in mid-gap, so the energy there isn't settled. With the Fermi level at the valence-band top, Ge on Ga's site and a distant vacancy of Ge together cost 1.7 eV less, so there this vacancy may turn into such a pair. By this method a hole also traps itself in the perfect crystal, by 0.74 eV, so no more than the rest of its depth binds it to the defect.", "These numbers aren't settled, and are only for information. The charges that came out stable are +3, 0, −2 and −3. With the Fermi level at the valence-band top, the formation energy came out at 7.36 eV at a charge of −1. Counted from the valence-band top, the runs put the level (0/−2) at 1.77 eV. In mid-gap the formation energy came out at 4.10 eV.", "O₂ is taken as no richer than at 1000 K and 1 bar, and all else is at 0 K. With the Fermi level less than 0.74 eV below the conduction-band bottom its energy is below zero, so it would form until it had pushed the Fermi level back. No growth is in equilibrium with so unstable a crystal. Its own atoms' chemical potentials are on average 0.06 eV higher than those that are used, and one element's may be many times that, which would shift the formation energies, but not the levels.", "The size correction reaches 1.6 eV, so the energy at a charge of −3 is less sure. Only the nearest neighbours are listed, so longer bonds may be left out. HSE06 often makes so wide a gap too narrow, by a few tenths of an eV or, in the widest, by over 2 eV, so levels may lie further from one edge or both than is given, and one just inside the true gap may be missed. The edges' error also passes into the formation energies of charged states, and of those with a shallow or localised carrier."]}, "run_times": {"this_property": ["Our DFT code, r²SCAN single point (16 atoms, 81 k-points): 7 s on 4 vCPUs (AMD EPYC).", "Our DFT code, HSE06 single point with band energies (16 atoms, 30 k-points, bands at 3 k-points): 43 s on 16 vCPUs (AMD EPYC).", "Our DFT code, r²SCAN single point with band energies (16 atoms, 108 k-points, bands at 4 k-points): 9 s on 4 vCPUs (AMD EPYC).", "Our DFT code, r²SCAN DFPT Γ-point phonons, permittivity and Born charges with their ground state (16 atoms, 81 k-points, further k-points of its own for the field's response): 37 s on 16 vCPUs (AMD EPYC).", "pydefect, finite-size charge corrections, 78 runs: 2 to 5 s each on 4 vCPUs, summing to 3.4 min.", "Its runs, timed or not, include those on the perfect crystal, and any on an element, but not those behind its hull of competing phases."]}}